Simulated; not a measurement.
{"formula": "Cs3Ce2ZrS6", "space_group": "C2/m", "property": "plasma frequency and Fermi velocity", "method": {"name": "r²SCAN+rVV10", "program": "The DFT code and BoltzTraP2 26.3.1", "known_error": "In our tests on 28 metals, its plasma frequencies missed the measured ones by 13% in the median and were mostly too high, most of all in the magnets Fe and FeSn, at 1.7 and 2.6 times the measured."}, "notes": ["BoltzTraP2 interpolated the bands from 1262 irreducible k-points. The sums over the Fermi surface are at 300 K, without spin–orbit coupling, averaged over magnetic domains. The plasma frequency is Drude's, unscreened. All electrons are taken to have one mean free path λ, which isn't calculated. Correlations that make electrons heavier are left out.", "These are the figures of the magnetic order that is given, and can change much with that order.", "Where Ce's 4f states lie at the Fermi level, their correlation can make the real velocity and plasma frequency far lower.", "The remaining notes are on the crystal's structure and ground state.", "r²SCAN leaves the 4f electron of trivalent Ce at the Fermi level, which can make an insulator a metal. A partly filled 4f shell has several states in r²SCAN, and a calculation can end in one that is up to 0.1 eV per atom above the lowest.", "r²SCAN+rVV10 can give a metal moments that are too large, or that the real one lacks, and can choose the wrong order."], "caution": "The crystal's structure or ground state is in some doubt; see the notes after the results.", "structure": {"cell": {"a": 7.096, "b": 12.278, "c": 8.364, "beta": 106.44}, "sites": [["Cs", "2a", 0, 0, 0], ["Cs", "4g", 0, 0.3296, 0], ["Ce", "4h", 0, 0.1666, 0.5], ["Zr", "2d", 0, 0.5, 0.5], ["S", "4i", 0.2534, 0, 0.6861], ["S", "8j", 0.2163, 0.3455, 0.6845]], "relaxed_in": "r²SCAN+rVV10", "starting_structure": "a calculated one from the Alexandria database"}, "values": {"plasma_frequency_eV": 1.36, "rms_fermi_velocity_1e5_m_per_s": 2.06, "resistivity_times_mean_free_path_1e-16_ohm_m2": 59.3, "lowest_plasma_frequency_eV": 1.21, "highest_plasma_frequency_eV": 1.48, "resistivity_times_mean_free_path_along_best_axis_1e-16_ohm_m2": 51.4, "resistivity_times_mean_free_path_along_worst_axis_1e-16_ohm_m2": 66.3}, "ground_state": {"method": "r²SCAN+rVV10", "program": "dft", "energy_above_hull_meV_per_atom": 59, "magnetic_order": "antiferromagnetic", "kind_of_order_is_decided_in_this_method": false}, "notes_on_the_results": {"notes": ["The plasma frequency is 1.48 eV along b, 1.37 along a and 1.21 normal to the ab plane, with a root mean square of 1.36. On their own k-mesh, these sums have 0.48 states per eV and atom at the Fermi level.", "The resistivity times λ is 51.4 × 10⁻¹⁶ Ω m² along b, 62.4 along a and 66.3 normal to the ab plane, with a harmonic mean of 59.3.", "The remaining notes are on the crystal's structure and ground state.", "The magnetic order is undecided, since the states that were compared may fill their orbitals differently."]}, "run_times": {"this_property": ["r²SCAN+rVV10 single point with band energies, 8 runs (24 atoms, 144 k-points, spin-polarised): from 5.3 min (bands at 61 k-points) to 13 min (bands at 631 k-points) on 16 vCPUs (Intel Xeon), summing to 58 min.", "BoltzTraP2, band interpolation and Boltzmann transport, 4 runs (24 atoms, 14 bands): from 3 s (61 irreducible k-points) to 7 s (1,262 irreducible k-points) on 4 vCPUs (Intel Xeon), summing to 16 s.", "Together these used 16 vCPU-hours."]}}